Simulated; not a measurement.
{"formula": "Ti3Mn2Ru", "space_group": "P4/mmm", "property": "magnetic ground state among collinear orders", "method": {"name": "r²SCAN", "program": "dft", "known_error": "On metals of V to Ni other than oxides and halides in our tests, it told rightly whether a magnet has a net moment or is an antiferromagnet in 82 of 96, made strong magnets' net moments 14% too large on average, and gave moments to 13 of 22 that have no magnetic order. Its competing phases and elements may have used any of our builds. Put on one zero, their energies agreed within 0.13 meV per atom in nine of ten, but about one magnetic run in fifty ended in another state."}, "notes": ["The moments are spins alone, and a site's is that within a sphere whose radius is about 0.4 of its atom's shortest bond.", "A label such as Ti1 counts that element's sites, in the structure's order.", "Moments that are too large can reverse the polarisation's sign, as they do in iron.", "In our tests r²SCAN made most magnetic metals' net moments too large, a few by over half. A weak moment can be several times too large, and even a large one may not be real."], "caution": "Some of these results are doubtful; see the notes after them.", "values": {"magnetic_order": "ferrimagnetic", "kind_of_order_is_decided_in_this_method": false, "net_moment_μB_per_formula_unit": 1.71, "magnetisation_T": 0.24, "site_moments_μB": {"Ti1": -0.86, "Ti2": -0.52, "Mn": 2.09, "Ru": 0.16}, "spin_polarisation_at_fermi_level_percent": -65, "list_of_orders": [{"order": "the ground state's order (spins opposed in all of the Mn–Ti1 pairs at 2.62 Å, none of the Mn–Mn pairs at 2.98 Å, none at 3.04 Å and none at 6.13 Å)", "energy_meV_per_magnetic_atom": 0}, {"order": "spins opposed in all of the Mn–Ti1 pairs at 2.62 Å, none of the Mn–Mn pairs at 2.98 Å, none at 3.04 Å and all at 6.13 Å", "energy_meV_per_magnetic_atom": 5.2}, {"order": "spins opposed in all of the Mn–Mn pairs at 2.98 Å, none at 3.04 Å and all at 6.13 Å (no moment on Ti)", "energy_meV_per_magnetic_atom": 123}]}, "structure": {"cell": {"a": 3.038, "c": 9.117}, "sites": [["Ti", "1a", 0, 0, 0], ["Ti", "2g", 0, 0, 0.3316], ["Mn", "2h", 0.5, 0.5, 0.1636], ["Ru", "1d", 0.5, 0.5, 0.5]], "relaxed_in": "r²SCAN", "starting_structure": "a calculated one from the Alexandria database"}, "ground_state": {"method": "r²SCAN", "program": "dft", "energy_above_hull_meV_per_atom": 0}, "notes_on_the_results": {"notes": ["By their coarse meshes of k-points, the list's energies can be several meV off.", "The polarisation is averaged over about 0.1 eV, and is negative since it favours the minority spin.", "The magnetic order is undecided, since the lowest states are too close to rank with confidence. One of them has opposed spins and no net moment, and the values are for another.", "This is the lowest state found from 20 collinear starts. The list's distances and energies, per Mn, are from rougher runs with fewer k-points, on the structure relaxed from parallel spins. Some spins of a parallel start turned over by themselves, so there is no relaxed parallel state to compare with. The list leaves out further states, from +162 up."]}}